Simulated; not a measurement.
{"property": "hyperfine couplings of a paramagnetic defect, as ESR and ENDOR would see them", "host": "hexagonal La₂O₃", "formula": "La2O3", "defect": "a vacancy of La", "symbol": "v_La", "charge": 0, "spin_S": "1/2", "method": "Every coupling is calculated by DFT, and not measured, in the plane-wave PAW program VASP 6.6.1 (a patched build), with the tensors as in Szász, Hornos, Marsman and Gali (Phys. Rev. B 88, 075202). Each is under its method's name: the screened hybrid HSE06; DD-PBE0, an unscreened hybrid with a share of 1/ε∞ = 0.225 of exact exchange (with ε∞ from r²SCAN in our DFT code); the meta-GGA r²SCAN; or the GGA PBEsol. With less exact exchange a trapped carrier tends to spread further. The cell has 120 sites, on r²SCAN's lattice from our DFT code, with the Γ point alone, a cutoff of 400 eV and the PAW files La_GW and O. The starting structure and the spin came from an earlier search over sites, shapes and spins, in r²SCAN and HSE06 in our DFT code. HSE06 relaxed it at that spin, aiming at forces under 0.05 eV/Å. Each method was then made self-consistent at that one structure and spin, from HSE06's orbitals. The contact term includes VASP's perturbative term for the core's polarisation at O, which VASP finds with a GGA's potential in every method. It leaves out the frozen core's polarisation at La. No quadrupole coupling is given for La, as the field gradient there depends too much on the PAW file or on spin–orbit coupling. The calculation is scalar-relativistic, with no spin–orbit coupling, and so has no g shift and no orbital term. It has no vibrations either. Nuclear spins, moments and abundances are from EasySpin's table, after Stone (IAEA INDC(NDS)-0658 and 0650).", "lab_check": "For nuclei other than transition-metal guests' own, the method passed its check against 73 measured couplings of 45 centres: HSE06's median error in a coupling's size was 7%, with 65 within 30%. DD-PBE0's was 7%, r²SCAN's 10% and PBEsol's 19%. HSE06's median error in 16 measured quadrupole couplings' sizes was 8%, and 58 of 71 centres had the point group of their source's model. Signs weren't checked, and many of the measured values were read from abstracts or from others' tables. Another 8 measured centres have no finished calculation.", "known_error": "In tests in HSE06 on a few centres, the largest coupling of the atom with the most spin changed by up to 7% in a cell twice as large (5 centres, in SiC, AlN, Si₃N₄ and HfO₂), by up to 3% with a higher cutoff and finer grids (9 centres), and by under 1% when relaxed further (10). In the first two of those tests, weaker couplings changed by up to 11% and 6%. All of those were at the Γ point. For five more centres in smaller cells of InGaZnO₄, In₂O₃ and ZnO, three of them at a mean-value point, the higher cutoff and finer grids changed none by over 4%. In narrower gaps the spin reaches further, and the errors are larger: for Se⁺ in Si, in PBEsol, 512 sites on a mesh changed the nearest Si's coupling by about 20%, and a weaker one by over a factor of two. Each PAW file was tested on a few small radicals or free ions, against all-electron X2C in PySCF in the same functional, with the coupling's operator by our own code. Each isotope below has VASP's error in a for the worst test with s-like spin, and for the worst with pure p or d spin, whose a comes from polarisation alone, where there was such a test. Those errors are percentages of the all-electron HSE06 value, and a positive one lies on the side away from zero. With p or d spin, much of r²SCAN's and PBEsol's difference from HSE06 in a is this error in the core's treatment, so b and the atoms' spins compare the functionals more fairly. The field gradients weren't tested in that way. Quadrupole couplings of B, Zn, Ga, Ge and In may be somewhat off. Searching 61 defects again, with three times the random moves, found a lower state at 7 of their 183 stable charges (4%).", "definitions": "Couplings are for H = S·A·I, with the state's whole spin S, and include the sign of the isotope's magnetic moment. The isotropic part a is the contact term. The axial part b is half of the dipolar principal value of largest size, so an axial tensor has a + 2b along its axis and a − b across it. At g = 2, 28.0 MHz splits a line by 1 mT. Vzz is the electric field gradient's principal value of largest size, and η is |Vxx − Vyy|/|Vzz|. In the methods other than HSE06, b and Vzz are from the principal values whose axes lie nearest to HSE06's. An atom's spin is the net spin, in electrons, of all the space that is nearer to it than to any other atom, so a vacancy's is shared among its neighbours. The parts by angular momentum are those within its PAW sphere, which misses much of a diffuse orbital and can take in some of a neighbour's. Places are in Å from the defect's middle. They and the axes are in the Cartesian frame of the primitive cell below. A small v is a vacancy.", "notes": ["The search met a lower state, at this charge or another, in which the host had rearranged further or another defect had formed. That state wasn't taken as a start.", "The search left doubts about this state, such as whether the rearranged host holds its carrier as much as the defect does, or whether it's the lowest."], "structure_in_HSE06": {"in_words": "One O lies between the sites, with 1 O at 1.33 Å and 2 La at 2.63 to 2.84 Å. A 4-fold site of O is empty, 1.94 Å from the O. A 7-fold site of La is empty, 1.68 Å from the O. The two empty sites are 2.37 Å apart. Of the host's other atoms, these have drawn together: O–La from 3.68 to 2.76 Å. A host's atom between the sites, with an empty site beside it, has sometimes just swung aside, with its bonds whole.", "atoms_as_element_x_y_z_spin": ["O 0.65 -0.05 0.65 0.57", "O 1.69 0.04 1.47 0.38", "O -2.41 2.37 -0.73 0.00", "La -2.41 -2.29 0.12 0.00", "La 1.75 -2.37 0.05 -0.01", "O 1.82 2.39 -0.76 0.01", "O -2.09 -2.11 -2.26 0.00", "O 1.48 -2.15 -2.30 0.00", "O -0.32 -3.08 1.28 0.01", "La -0.34 -1.13 -3.42 0.00", "La -0.50 -1.10 3.03 0.00", "O -2.51 -0.28 1.62 0.01", "O -0.27 3.81 1.66 0.00", "O -0.32 1.17 -3.29 0.00", "O -0.32 1.20 3.58 0.00", "La 3.65 1.23 -0.09 0.00", "O 3.62 -1.09 -0.62 0.00", "La 1.57 2.47 2.98 0.00", "La -2.27 2.36 2.97 0.00", "O 1.60 -2.18 3.60 0.01"]}, "spin_on_all_atoms_by_element": {"HSE06": {"La": 0.0, "O": 1.0}, "DD-PBE0": {"La": 0.0, "O": 1.0}, "r²SCAN": {"La": 0.0, "O": 1.0}, "PBEsol": {"La": 0.0, "O": 1.0}}, "isotopes": {"¹⁷O": {"I": "5/2", "γ/2π_MHz/T": -5.774, "Q_barn": -0.0256, "natural_abundance_percent": 0.038, "tests_on_radicals": {"with s-like spin": {"all_electron_a_in_HSE06_MHz": -275, "VASP's_error_percent": {"HSE06": 3, "r²SCAN": 15, "PBEsol": 6}}, "with pure p spin": {"all_electron_a_in_HSE06_MHz": -58.8, "VASP's_error_percent": {"HSE06": 5, "r²SCAN": 69, "PBEsol": 19}}, "VASP's_error_in_b_in_HSE06_percent": 2}}, "¹³⁹La": {"I": "7/2", "γ/2π_MHz/T": 6.061, "Q_barn": 0.2, "natural_abundance_percent": 99.91, "tests_on_radicals": {"with pure d spin": "none", "with s-like spin": {"all_electron_a_in_HSE06_MHz": 2920, "VASP's_error_percent": {"HSE06": -8, "r²SCAN": -11, "PBEsol": -17}}, "VASP's_error_in_b_in_HSE06_percent": -2}}}, "about_the_shells": "No symmetry was imposed on the runs. The approximate point group has those of the crystal's operations that keep the nearby atoms within 0.07 Å (0.2 Å in a flexible network, if its bonds match), and the main spins and their couplings within 15%, in HSE06 or on a mesh if one was run. Spins and tensors are averaged over it, since the supercell and its k-point often have less symmetry than the defect. Where they split like nuclei by more than that, the group found is too low. A shell is the nuclei of one element that lie about as far from the defect's middle and whose principal values match within about 5% of the largest, by symmetry or by chance. Its values are their mean, and its place, neighbours and axis are those of one of them. Only the defect's own atoms, those with the most spin and the most strongly coupled are given, and none that lies nearly as close to the defect's image in the next cell. The values are for one frozen structure, whose spin can be gathered on fewer atoms than ESR finds. A real centre that hops or tunnels between like distortions shows their average, and one on another of the host's sites may differ.", "approximate_point_group": "C1", "shells": [{"nucleus": "¹⁷O", "count": 1, "role": "the defect's own and the one with the most spin in HSE06", "place_Å": "0.65 -0.05 0.65", "neighbours": "1 O at 1.33 Å and 2 La at 2.63 to 2.84 Å", "spin_on_each_atom": {"HSE06": 0.57, "DD-PBE0": 0.566, "r²SCAN": 0.533, "PBEsol": 0.484}, "spin_in_its_sphere_in_HSE06": {"s": 0.009, "p": 0.473}, "isotropic_a_MHz": {"HSE06": -42.8, "DD-PBE0": -39.7, "r²SCAN": -68.6, "PBEsol": -17.2}, "core's_part_of_a_in_HSE06_MHz": 81.3, "axial_b_MHz": {"HSE06": -97.8, "DD-PBE0": -97.0, "r²SCAN": -92.1, "PBEsol": -80.4}, "principal_values_in_HSE06_MHz": [-238, 56.6, 53.4], "axis_of_b_in_HSE06": "-0.43 -0.61 0.66", "quadrupole_coupling_eQVzz/h_MHz": {"HSE06": 17.0, "DD-PBE0": 16.9, "r²SCAN": 16.4, "PBEsol": 15.1}, "η_in_HSE06": 0.67}, {"nucleus": "¹⁷O", "count": 1, "place_Å": "1.69 0.04 1.47", "from_the_nearest_atom_with_the_most_spin_Å": 1.33, "neighbours": "1 O at 1.33 Å and 5 La at 2.78 to 2.91 Å", "spin_on_each_atom": {"HSE06": 0.382, "DD-PBE0": 0.383, "r²SCAN": 0.367, "PBEsol": 0.35}, "spin_in_its_sphere_in_HSE06": {"s": 0.006, "p": 0.313}, "isotropic_a_MHz": {"HSE06": -33.2, "DD-PBE0": -30.9, "r²SCAN": -49.8, "PBEsol": -13.8}, "core's_part_of_a_in_HSE06_MHz": 55.1, "axial_b_MHz": {"HSE06": -67.8, "DD-PBE0": -67.6, "r²SCAN": -64.7, "PBEsol": -58.6}, "principal_values_in_HSE06_MHz": [-169, 36.9, 32.3], "axis_of_b_in_HSE06": "-0.45 -0.60 0.66", "quadrupole_coupling_eQVzz/h_MHz": {"HSE06": -13.8, "DD-PBE0": -13.8, "r²SCAN": -13.9, "PBEsol": -13.1}, "η_in_HSE06": 0.97}, {"nucleus": "¹³⁹La", "count": 1, "place_Å": "3.65 1.23 -0.09", "from_the_nearest_atom_with_the_most_spin_Å": 3.35, "neighbours": "7 O at 2.27 to 2.86 Å", "spin_on_each_atom": {"HSE06": 0.004, "DD-PBE0": 0.004, "r²SCAN": 0.004, "PBEsol": 0.006}, "spin_in_its_sphere_in_HSE06": {"s": 0.001, "p": 0.004, "d": -0.001}, "isotropic_a_MHz": {"HSE06": 9.98, "DD-PBE0": 10.1, "r²SCAN": 15.3, "PBEsol": 6.76}, "axial_b_MHz": {"HSE06": 9.89, "DD-PBE0": 10.2, "r²SCAN": 12.8, "PBEsol": 15.0}, "principal_values_in_HSE06_MHz": [29.8, 0.27, -0.09], "axis_of_b_in_HSE06": "0.68 0.41 -0.61"}, {"nucleus": "¹³⁹La", "count": 1, "place_Å": "-0.50 -1.10 3.03", "from_the_nearest_atom_with_the_most_spin_Å": 2.84, "neighbours": "8 O at 2.32 to 2.91 Å", "spin_on_each_atom": {"HSE06": -0.001, "DD-PBE0": -0.001, "r²SCAN": -0.001, "PBEsol": 0.001}, "spin_in_its_sphere_in_HSE06": {"d": -0.001}, "isotropic_a_MHz": {"HSE06": -16.5, "DD-PBE0": -15.8, "r²SCAN": -14.7, "PBEsol": -11.2}, "axial_b_MHz": {"HSE06": -2.7, "DD-PBE0": -2.63, "r²SCAN": -1.96, "PBEsol": -1.26}, "principal_values_in_HSE06_MHz": [-21.9, -16.3, -11.3]}, {"nucleus": "¹³⁹La", "count": 1, "place_Å": "1.75 -2.37 0.05", "from_the_nearest_atom_with_the_most_spin_Å": 2.63, "neighbours": "7 O at 2.28 to 2.79 Å", "spin_on_each_atom": {"HSE06": -0.005, "DD-PBE0": -0.005, "r²SCAN": -0.006, "PBEsol": -0.005}, "spin_in_its_sphere_in_HSE06": {"p": -0.001, "d": -0.002, "f": -0.001}, "isotropic_a_MHz": {"HSE06": -9.19, "DD-PBE0": -8.88, "r²SCAN": -10.8, "PBEsol": -7.2}, "axial_b_MHz": {"HSE06": 0.55, "DD-PBE0": 0.54, "r²SCAN": 0.56, "PBEsol": 0.35}, "principal_values_in_HSE06_MHz": [-9.86, -9.63, -8.08], "axis_of_b_in_HSE06": "0.89 0.41 -0.19"}, {"nucleus": "¹⁷O", "count": 1, "place_Å": "1.60 -2.18 3.60", "from_the_nearest_atom_with_the_most_spin_Å": 3.76, "neighbours": "4 La at 2.37 to 2.49 Å", "spin_on_each_atom": {"HSE06": 0.013, "DD-PBE0": 0.013, "r²SCAN": 0.02, "PBEsol": 0.026}, "spin_in_its_sphere_in_HSE06": {"p": 0.012}, "isotropic_a_MHz": {"HSE06": -2.41, "DD-PBE0": -2.37, "r²SCAN": -3.82, "PBEsol": -2.43}, "core's_part_of_a_in_HSE06_MHz": 1.9, "axial_b_MHz": {"HSE06": -2.41, "DD-PBE0": -2.5, "r²SCAN": -3.46, "PBEsol": -4.03}, "principal_values_in_HSE06_MHz": [-7.23, 0.02, -0.02], "axis_of_b_in_HSE06": "-0.04 0.73 -0.69", "quadrupole_coupling_eQVzz/h_MHz": {"HSE06": -0.86, "DD-PBE0": -0.87, "r²SCAN": -0.9, "PBEsol": -0.97}, "η_in_HSE06": 0.1}, {"nucleus": "¹³⁹La", "count": 1, "place_Å": "3.67 -1.15 3.07", "from_the_nearest_atom_with_the_most_spin_Å": 4.03, "neighbours": "7 O at 2.28 to 2.81 Å", "spin_on_each_atom": {"HSE06": -0.001, "DD-PBE0": -0.001, "r²SCAN": -0.001, "PBEsol": -0.001}, "spin_in_its_sphere_in_HSE06": {"d": -0.001}, "isotropic_a_MHz": {"HSE06": -3.5, "DD-PBE0": -3.46, "r²SCAN": -4.52, "PBEsol": -4.2}, "axial_b_MHz": {"HSE06": 0.55, "DD-PBE0": 0.55, "r²SCAN": 0.57, "PBEsol": 0.63}, "principal_values_in_HSE06_MHz": [-4.33, -3.77, -2.4], "axis_of_b_in_HSE06": "0.81 -0.58 -0.02"}, {"nucleus": "¹³⁹La", "count": 1, "place_Å": "1.59 4.54 -0.05", "from_the_nearest_atom_with_the_most_spin_Å": 4.74, "neighbours": "7 O at 2.27 to 2.93 Å", "spin_on_each_atom": {"HSE06": 0.001, "DD-PBE0": 0.001, "r²SCAN": 0.001, "PBEsol": 0.002}, "isotropic_a_MHz": {"HSE06": 2.49, "DD-PBE0": 2.7, "r²SCAN": 4.96, "PBEsol": 5.14}, "axial_b_MHz": {"HSE06": 0.5, "DD-PBE0": 0.53, "r²SCAN": 1.08, "PBEsol": 1.65}, "principal_values_in_HSE06_MHz": [3.48, 2.05, 1.93], "axis_of_b_in_HSE06": "-0.36 0.88 0.30"}], "agreement_between_methods": {"about": "Each is against HSE06. The overlap is 1 − Σ|s − s′|/Σ(|s| + |s′|) over all atoms, and is 1 where their spins are the same. The counts and the mean are over the shells above that have a principal value of 5 MHz or more in HSE06, and the mean is of the changes' sizes, in the principal value whose axis lies nearest to that of HSE06's largest. DD-PBE0 has nearly HSE06's share of exact exchange in this host, so their agreement is little test.", "DD-PBE0": {"overlap_of_the_atoms'_spins": 1.0, "shells_with_the_same_sign_of_a": "6 of 6", "same_strongest_shell": true, "mean_change_in_the_largest_principal_value_percent": 3}, "r²SCAN": {"overlap_of_the_atoms'_spins": 0.95, "shells_with_the_same_sign_of_a": "6 of 6", "same_strongest_shell": true, "mean_change_in_the_largest_principal_value_percent": 22}, "PBEsol": {"overlap_of_the_atoms'_spins": 0.88, "shells_with_the_same_sign_of_a": "6 of 6", "same_strongest_shell": true, "mean_change_in_the_largest_principal_value_percent": 30}}, "host_crystal": {"space_group": "P-3m1", "primitive_cell_Å": ["3.9352 0.0000 0.0000", "-1.9676 3.4080 0.0000", "0.0000 0.0000 6.1270"], "supercell_matrix": [[2, 4, 0], [2, -2, 0], [-1, -2, -2]], "nearest_image_Å": 13.6}, "run_times": ["a rough start in PBEsol or PBEsol+U, an HSE06 relaxation, and the couplings in HSE06 and then in the three other methods, in VASP (119 atoms): 8,211 s on 16 vCPUs (Intel Xeon)."]}